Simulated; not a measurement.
{"formula": "CrFe14Co", "space_group": "Cmmm", "property": "relaxed structure and formation energy", "method": {"name": "r²SCAN", "program": "dft", "known_error": "On magnetic metals in our tests, it missed measured formation enthalpies by 0.08 eV per atom and volumes by 2% on average. Its competing phases and elements may have used any of our builds. Put on one zero, their energies agreed within 0.13 meV per atom in nine of ten, but about one magnetic run in fifty ended in another state."}, "notes": ["A learned potential took the relaxation's first steps, and DFT finished it. No distortion of lower symmetry was looked for, except any that an order of spins or orbitals brings, so the crystal may be unstable against one.", "The hull is built from a list of measured and predicted phases of these elements, in the same method. Most of those were relaxed by a learned potential and then loosely by DFT, which in a few left the potential's cell as it was.", "In our tests the cohesive energies of 22 transition metals missed by 0.4 eV per atom on average, and a compound carries its elements' errors in proportion.", "The states at the Fermi level are averaged over about 0.1 eV.", "A label such as Fe1 counts that element's sites, in the structure's order.", "Our list of phases has no other structure of this formula, so none was compared.", "r²SCAN puts the magnetic metals Cr, Fe and Co too low in energy beside many of their compounds, so one that has been made can seem unstable, most of all where that element is among its competing phases. In our tests, the formation energies of CoSb, Co₂P, Zr₂Co, HfCo₂, FeGe, FeSi and Cr₃Si lay about 0.1 to 0.2 eV per atom above measured ones, but those of Pt's alloys with Cr or Fe (CrPt₃, FePt, FePt₃ and Fe₃Pt) lay about as far below.", "r²SCAN can give a metal moments that are too large, or that the real one lacks, and can choose the wrong order."], "values": {"formation_energy_eV_per_atom": -0.014, "energy_above_hull_meV_per_atom": 20, "cohesive_energy_eV_per_atom": 4.61, "band_gap_eV": 0.0, "states_at_fermi_level_per_eV_per_atom": 0.5, "unenhanced_sommerfeld_coefficient_mJ_per_K2_per_mol_of_atoms": 1.17, "density_g_per_cm3": 7.94, "volume_Å3_per_atom": 11.67, "magnetic_order": "ferrimagnetic", "kind_of_order_is_decided_in_this_method": true, "net_moment_μB_per_formula_unit": 35.06, "dimensions_of_bonding": 3, "is_polar": false, "nearest_neighbours_Å": {"Fe–Fe": 2.45, "Fe–Co": 2.46, "Cr–Fe": 2.48}, "neighbours": {"Cr": "12 Fe (4 at 2.48, 4 at 2.49 and 4 at 2.85 Å) and 2 Co at 2.86 Å", "Fe1, Fe2 and Fe4": "14 Fe (8 at 2.45 to 2.48 and 6 at 2.85 to 2.87 Å)", "Fe3": "10 Fe (4 at 2.47 and 6 at 2.86 Å), 2 Cr at 2.48 Å and 2 Co at 2.48 Å", "Fe5": "12 Fe (8 at 2.47 to 2.49 and 4 at 2.85 to 2.87 Å), 1 Cr at 2.85 Å and 1 Co at 2.87 Å", "Fe6": "12 Fe (6 at 2.45 to 2.49 and 6 at 2.80 to 2.92 Å), 1 Co at 2.46 Å and 1 Cr at 2.49 Å", "Co": "12 Fe (4 at 2.46, 4 at 2.48 and 4 at 2.87 Å) and 2 Cr at 2.86 Å"}, "lowest_mixture_of_other_formulas": [{"formula": "Fe", "share_of_atoms": 0.625}, {"formula": "Fe4Co", "space_group": "I4/mmm", "share_of_atoms": 0.312, "formation_energy_eV_per_atom": -0.109, "structure_is_from": "Alexandria"}, {"formula": "Cr", "share_of_atoms": 0.062}], "energy_above_that_mixture_meV_per_atom": 20}, "structure": {"cell": {"a": 5.713, "b": 8.104, "c": 8.067}, "sites": [["Cr", "2a", 0, 0, 0], ["Fe", "2c", 0.5, 0, 0.5], ["Fe", "2d", 0, 0, 0.5], ["Fe", "4e", 0.25, 0.25, 0], ["Fe", "4f", 0.25, 0.25, 0.5], ["Fe", "8n", 0, 0.2487, 0.25], ["Fe", "8o", 0.2552, 0, 0.2508], ["Co", "2b", 0.5, 0, 0]], "relaxed_in": "r²SCAN", "before_relaxation": {"source": "a calculated one from the Alexandria database", "space_group": "Cmmm", "cell": {"a": 5.686, "b": 8.062, "c": 8.043}, "sites": [["Cr", "2a", 0, 0, 0], ["Fe", "2c", 0.5, 0, 0.5], ["Fe", "2d", 0, 0, 0.5], ["Fe", "4e", 0.25, 0.25, 0], ["Fe", "4f", 0.25, 0.25, 0.5], ["Fe", "8n", 0, 0.2496, 0.2499], ["Fe", "8o", 0.2509, 0, 0.2485], ["Co", "2b", 0.5, 0, 0]]}}, "notes_on_the_results": {"notes": ["The formation energy is relative to antiferromagnetic bcc Cr, ferromagnetic bcc Fe and ferromagnetic fcc Co (lower in r²SCAN than its usual form).", "The relaxed crystal is itself among the listed phases, one from Alexandria."]}, "run_times": {"relaxation_and_ground_state": ["The learned potential PET-OMat, first guess at the structure, which DFT may not use (16 atoms): 13 s on 4 vCPUs (AMD EPYC).", "r²SCAN single point, 2 runs (16 atoms, spin-polarised): 48 s (256 k-points, light settings) and 99 s (48 k-points) on 16 vCPUs (AMD EPYC).", "r²SCAN single point (16 atoms, 256 k-points, spin-polarised, light settings): 4.5 min on 32 vCPUs (AMD EPYC).", "r²SCAN relaxation, 3 runs (16 atoms, spin-polarised): from 33 s (240 k-points, 6 steps) to 1.7 min (240 k-points, 8 steps) on 16 vCPUs (AMD EPYC), summing to 2.9 min.", "r²SCAN single point (16 atoms, 256 k-points, light settings): 34 s on 4 vCPUs (Intel Xeon).", "r²SCAN single point, 87 runs (16 atoms, spin-polarised): from 10 s to 1.8 min (both of those: 256 k-points, light settings) on 16 vCPUs, summing to 47 min.", "r²SCAN single point, with its SCF unconverged (16 atoms, 256 k-points, spin-polarised, light settings): 7.5 min on 16 vCPUs (AMD EPYC).", "r²SCAN single point with band energies (16 atoms, 1,152 k-points, bands at 193 k-points, spin-polarised): 71 s on 16 vCPUs (AMD EPYC).", "Together these used 19 vCPU-hours."]}}